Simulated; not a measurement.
{"formula": "ZnCr2S4", "space_group": "Fd-3m", "property": "relaxed structure and ground state", "method": {"name": "rev-vdW-DF2", "program": "VASP 6.6.1", "in_general": "The crystal is relaxed with density functional theory in VASP, a plane-wave PAW code, using rev-vdW-DF2, a nonlocal van der Waals functional, with spin. DFT starts from a learned potential's guess (PET-MAD or PET-OMat) where that lies near the starting structure, and from the starting structure too where the guess goes far. A few collinear magnetic orders are tried wherever a moment survives, and the relaxation keeps the starting symmetry unless such an order lowers it. All this is at 0 K, for perfectly ordered crystals, without zero-point energy, spin–orbit coupling or a Hubbard U. VASP gives the energies, forces and stresses, and our own optimiser moves the atoms and the cell, with the stress corrected for the finite cutoff.", "caveats": ["This functional's exchange is a GGA's, which makes a magnetic insulator's gap far too narrow, or closes it. In our test rev-vdW-DF2 gave NiCl₂ 1.0 eV, where HSE06 gave 4.2."]}, "notes": ["This functional's exchange is a GGA's, which makes a magnetic insulator's gap far too narrow, or closes it. In our test rev-vdW-DF2 gave NiCl₂ 1.0 eV, where HSE06 gave 4.2."], "values": {"volume_Å3_per_atom": 17.6, "density_g_per_cm3": 4.01, "formation_energy_eV_per_atom": -0.821, "band_gap_eV": 0.71, "least_direct_gap_eV": 0.8, "magnetic_order": "antiferromagnetic", "net_spin_moment_μB_per_formula_unit": 0.0, "largest_atomic_spin_moment_μB": 2.6}, "structure": {"origin_choice": 2, "cell": {"a": 9.952}, "sites": [["Zn", "8a", 0.125, 0.125, 0.125], ["Cr", "16d", 0.5, 0.5, 0.5], ["S", "32e", 0.2599, 0.2599, 0.2599]], "relaxed_in": "rev-vdW-DF2", "starting_structure": "a measured one from the Crystallography Open Database", "before_relaxation": {"space_group": "Fd-3m", "origin_choice": 2, "cell": {"a": 9.974}, "sites": [["Zn", "8a", 0.125, 0.125, 0.125], ["Cr", "16d", 0.5, 0.5, 0.5], ["S", "32e", 0.2596, 0.2596, 0.2596]]}}, "measured": ["Measured at an unlisted temperature: a = 9.974 Å (Wittlinger et al., Physics and Chemistry of Minerals, 1997; COD 9006521). The relaxed volume is 0.7% smaller. In the measured cell, the relaxed fractional coordinates put every atom within 0.01 Å of its measured place."], "notes_on_the_results": {"notes": ["Relaxed ZnCr₂S₄: space group Fd-3m, 14 atoms in the primitive cell, 17.60 Å³ per atom, 4.01 g/cm³", "Neighbours: Zn has 4 S at 2.33 Å [ZnS₄ tetrahedron]. Cr has 6 S at 2.39 Å [CrS₆ octahedron, angles 85 to 95°]. S has 1 Zn at 2.33 Å and 3 Cr at 2.39 Å. The shortest Cr–Cr distance is 3.52 Å.", "Formation energy: −0.821 eV per atom, from hcp Zn (space group P6_3/mmc), antiferromagnetic bcc Cr (space group Im-3m) and orthorhombic S₈ (space group Fddd).", "Magnetism: antiferromagnetic, with no net moment. Spins are opposed in 1/3 of the Cr–Cr pairs at 3.52 Å. The spins form (100) layers 2.5 Å apart, two up and two down. The moments within atomic spheres, whose radii are about 0.4 of each atom's shortest bond and so grow with it, are Cr ±2.60; S ±0.06 and 0.00 μB.", "This is the lowest state found from six collinear starts. On the structure relaxed from parallel spins, rougher runs with fewer k-points give the states these energies in meV per Cr, by the share of Cr–Cr pairs that are opposed: this order (1/3 at 3.53 Å and 2/3 at 6.11 Å), −10.2; 2/3 at 3.53 Å and 1/3 at 6.11 Å, −0.4; parallel, 0; half at 3.53 Å and half at 6.11 Å, +9.4. With each relaxed and with the full k-points, this state lies 15.8 meV per Cr below parallel spins. The list leaves out further states, from +12.8 up. In the list, the state at 0 is a metal.", "This order strains the crystal by up to 0.3% and shifts atoms by up to 0.02 Å, which is averaged out in the structure above.", "Band gap (rev-vdW-DF2): 0.71 eV, indirect. The least direct gap is 0.80 eV. That is in the zone of the magnetic cell, which is twice as large as the crystal's primitive cell and folds its bands."]}, "run_times": {"this_calculation": ["VASP, rev-vdW-DF2 single point, 7 runs (14 atoms): from 55 s (3×3×3 k-mesh, spin-polarised, light settings) to 2.6 min (6×6×6 k-mesh, spin-polarised) on 16 vCPUs, summing to 11 min.", "VASP, rev-vdW-DF2 single point, 4 runs (28 atoms, spin-polarised): from 3.2 min (64 k-points, light settings) to 7.6 min (108 k-points) on 32 vCPUs, summing to 22 min.", "The learned potential PET-OMat, finite-difference Hessian to precondition DFT's relaxation, 2 runs: 8 s (28 atoms) and 13 s (14 atoms) on 4 vCPUs (AMD EPYC).", "VASP, rev-vdW-DF2 relaxation (14 atoms, 5×5×5 k-mesh, spin-polarised, 3 steps): 5.8 min on 16 vCPUs (AMD EPYC).", "VASP, rev-vdW-DF2 relaxation (28 atoms, 36 k-points, spin-polarised, 4 steps): 13 min on 32 vCPUs (Intel Xeon).", "VASP, rev-vdW-DF2 single point with band energies (28 atoms, 108 k-points, bands at 46 k-points, spin-polarised): 26 min on 32 vCPUs (Intel Xeon).", "Together these used 37 vCPU-hours."]}}